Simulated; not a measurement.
{"formula": "Na4CmO4", "space_group": "C2/m", "property": "orbital make-up of the electronic states", "method": {"name": "r²SCAN, with Löwdin's projections of the states", "program": "our DFT code", "known_error": "In our tests on 61 crystals, our DFT code and VASP agreed within 0.05 eV on a centre and 1 point on a share nine times in ten, but another choice of orbitals often changes a share by 10 to 60% of itself, and typically moves a centre by 0.1 eV, or by 0.3 for an early metal's d and 0.7 for a metal's p."}, "notes": ["Our DFT code projects the states on free atoms' orbitals, made orthogonal by Löwdin's method, and our own script averages over energy, so counts and shares are approximate.", "A shell's centre is the mean energy of the middle 80% of its filled states, over all its element's atoms, and its marks are the means around their 10% and 90% points. Its count includes its share of the bonds, so a formally empty shell has one too.", "What a shell has below the lowest energy that is counted, as in the 2s bands of N, O and F, is left out, so its count can be short.", "Energies are from the valence-band top, and states are counted down to −12 eV. A shell may have gaps between its marks, so its centre is a mean and needn't be a level. Weight in a distant band can pull a mark far out, and the centre too.", "In reality the 5f states of Cm are much changed by spin–orbit coupling and by correlation, which are left out, so their figures are only a rough guide.", "The shares of the highest filled and the lowest empty state are means over any states that are degenerate with them. Those within 0.3 eV can differ, since a flatter band nearby can outweigh that state.", "The rest of the states lies in shells that aren't named, such as most elements' outer s, or in no orbital, as between the atoms. Most metals' empty p shells aren't projected on, so their neighbours' counts and shares take in part of that weight.", "The d shell of Cm is wide enough to take in part of the neighbours' states, so its weight in the filled states can be too high.", "The remaining notes are on the crystal's structure and ground state.", "Nearly all the compounds of Cm from which the hull is built are copies of like elements' compounds, so a missing competing phase is likelier than usual.", "A partly filled 5f shell has several states in r²SCAN, and a calculation can end in one that is up to 0.1 eV per atom above the lowest, with another gap and another ranking of the magnetic orders.", "The ground state's moments on curium are the spins alone, without the orbital moments that spin–orbit coupling brings. The real moments on curium, and their order, may be quite different, or they may vanish.", "r²SCAN puts the filled 5f levels of curium too high and the empty ones too low, so the real gap may be much wider than r²SCAN's, as it was by 1.5 to 2 eV in our tests of three dioxides.", "r²SCAN can choose the wrong magnetic order, or give one to a crystal that really has none."], "values": {"filled_shells": {"Cm 6d": {"electrons_per_atom": 1.5, "centre_eV": -2.84, "lower_mark_eV": -3.6, "upper_mark_eV": -1.8}, "Cm 5f": {"electrons_per_atom": 6.9, "centre_eV": -1.77, "lower_mark_eV": -3.0, "upper_mark_eV": -0.5}, "O 2p": {"electrons_per_atom": 5.0, "centre_eV": -2.17, "lower_mark_eV": -3.3, "upper_mark_eV": -0.9}}, "shares_within_0.3_eV_of_the_valence_band_top_percent": {"O 2p": 53, "Cm 5f": 43, "the rest": 4}, "shares_within_0.3_eV_of_the_conduction_band_bottom_percent": {"O 2p": 46, "Cm 5f": 44, "the rest": 9}, "shares_of_the_highest_filled_state_percent": {"O 2p": 59, "Cm 5f": 38, "the rest": 3}, "shares_of_the_lowest_empty_state_percent": {"Cm 5f": 45, "O 2p": 40, "the rest": 16}}, "structure": {"cell": {"a": 11.438, "b": 3.483, "c": 7.981, "beta": 121.9}, "sites": [["Na", "4i", 0.2059, 0, 0.8256], ["Na", "4i", 0.3698, 0, 0.5969], ["Cm", "2a", 0, 0, 0], ["O", "4i", 0.1918, 0, 0.2738], ["O", "4i", 0.4232, 0, 0.1182]], "relaxed_in": "r²SCAN", "starting_structure": "a guess, made by putting other elements into another crystal's structure, with its cell estimated from like compounds, by learned potentials and a fit to DFT's volumes"}, "ground_state": {"method": "r²SCAN", "program": "our DFT code", "energy_above_hull_meV_per_atom": 22, "magnetic_order": "antiferromagnetic"}, "run_times": {"this_property": ["Our DFT code, r²SCAN single point with density of states (18 atoms, 150 k-points, 720-point k-mesh for the density of states, spin-polarised): 2.2 min on 16 vCPUs (Intel Xeon)."]}}